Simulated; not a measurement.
{"formula": "Rb2SiH2F4", "space_group": "C2/m", "property": "refractive index and optical absorption", "method": {"name": "r²SCAN by independent particles, moved to HSE06's gap, without excitons, local fields, phonons or spin–orbit coupling", "program": "dft", "known_error": "In our tests on 54 crystals with direct gaps over 1.2 eV, it missed the refractive index measured below the gap by 3% on average, while Abbe numbers were about a quarter too high, and absorption near the edge was often only half the measured."}, "notes": ["The onsets rest on HSE06's gap, which is too narrow in such halides, and leave out excitons, which lower a real edge and so take back part of that error. In our tests on five, that gap lay from 1.5 eV under the measured edge of absorption to 0.3 above it.", "Coordinates of k are in the reciprocal axes of the conventional cell.", "The remaining notes are on the crystal's structure and ground state.", "The gap in r²SCAN is typically 20 to 30% too narrow, by our tests."], "values": {"refractive_index_at_long_wavelengths": 1.47, "electronic_permittivity": 2.17, "refractive_index_at_589_nm": 1.48, "refractive_index_at_589_nm_by_polarisation": {"at 21° from c": 1.47, "along b": 1.48, "at 18° from a": 1.5}, "birefringence_at_long_wavelengths": 0.022, "birefringence_at_589_nm": 0.024, "abbe_number": 81, "onset_of_direct_absorption_at_1_per_μm_eV": 8.04, "onset_above_band_gap_eV": 0.07, "onset_of_direct_absorption_at_10_per_μm_eV": 8.12, "direct_absorption_at_589_nm_per_μm": 0, "efficiency_of_an_ideal_solar_cell_0.5_μm_thick_by_direct_absorption_percent": 0.0}, "structure": {"cell": {"a": 9.933, "b": 5.711, "c": 4.707, "beta": 92.63}, "sites": [["Rb", "4i", 0.3418, 0, 0.2929], ["Si", "2a", 0, 0, 0], ["H", "4i", 0.1156, 0, 0.7993], ["F", "8j", 0.0828, 0.2187, 0.2024]], "relaxed_in": "r²SCAN", "starting_structure": "a calculated one from the Alexandria database"}, "ground_state": {"method": "r²SCAN", "program": "dft", "energy_above_hull_meV_per_atom": 6, "magnetic_order": "none"}, "notes_on_the_results": {"notes": ["Every transition is moved up by 0.95 eV, which makes the least direct gap 8.04 eV, as in HSE06. The band gap in HSE06 is 7.97 eV, and without phonons nothing is absorbed between the two.", "The transition across r²SCAN's least direct gap, at a point near k = (1.02, 0, −0.22), is allowed: its Kane energy 2|p|²/m is 1.58 eV, as a mean over polarisations.", "Some polarisation reaches 1 per μm at 8.04 eV, and at 8.52 eV all of them do, a spread of 0.48 eV. The first polarisation lies at 29° from a and the last at 34° from c, 88° apart.", "Up to 15 eV, the mean ε₂, smoothed by 0.1 eV, has peaks of 1.3 at 9.0 eV, 1.3 at 9.6 eV, 1.4 at 10.8 eV and 2.0 at 13.3 eV."]}, "run_times": {"this_property": ["HSE06 single point with band energies (9 atoms, 48 k-points, bands at 6 k-points): 10 s on 16 vCPUs (Intel Xeon).", "r²SCAN single point with independent-particle optics (9 atoms, 120 k-points, 60-point k-mesh for the optics, 59 bands, k·p interpolation between the k-points): 25 s on 4 vCPUs (Intel Xeon).", "r²SCAN single point with independent-particle optics (9 atoms, 120 k-points, 1 k-point for the optics, 22 empty bands): 11 s on 4 vCPUs (Intel Xeon).", "Together these used 5.1 vCPU-minutes."]}}